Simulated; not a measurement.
{"material": "amorphous Ti₀.₉Al₀.₁O₁.₉₅ on Ge", "family": "amorphous insulators on silicon, germanium and other cubic channels", "design": {"channel": "Ge", "host": "Ti", "guest": "Al", "share": 0.1, "nitrogen": 0}, "what": "one periodic stack of amorphous Ti₀.₉Al₀.₁O₁.₉₅ and Ge(001), with two interfaces", "formula": "Al4Ti39Ge88O100", "method": "A stack is periodic, with two abrupt interfaces on Ge(001), and has no native oxide, interlayer, hydrogen or fixed charge. The insulator has just enough extra anions to take the electrons of the faces' cut bonds. The insulator was melted and quenched between the faces by the learned potential PET-MAD, with every mass set to 25 u, under restraints that keep the channel whole, its back bonds free of anions, the anions apart and the film unpolarised. Then r²SCAN relaxed it for up to about eight steps at one k-point, with the channel's inner planes held, and lined up the two sides by the potentials at their atoms. The insulator's edges are medians over 6 cells of the glass alone, which PET-MAD quenched and r²SCAN relaxed. They are from PBE0 with 1/ε∞ of exact exchange, in one snapshot of PET-MAD's zero-point and 300 K vibrations. The channel's edges are HSE06's at r²SCAN's lattice, with the valence edge raised as spin–orbit coupling raises r²SCAN's. The code is our DFT code, but for the channel's lattice and spin–orbit shift and the glass's ε∞, which are VASP's.", "check_against_measurements": {"summary": "This method failed its check, against internal photoemission from one group on 12 channels and photoemission from seven groups on silicon. Between channels, a change in the insulator's conduction edge over the channel's valence edge was 0.68 eV off (root mean square), where 0.5 was allowed and predicting no change gives 0.70. A change of insulator was 0.69 eV off for electrons, against 0.64, and 0.87 for holes, against 0.92. Without silica, both were about twice as far off as predicting no change. Against internal photoemission, the conduction edges of insulators other than silica lay 0.5 eV too low on silicon, on average, and 0.5 eV too high on germanium. Barriers for holes were 0.7 eV too high on average, and Al₂O₃'s and HfO₂'s on silicon 0.9 to 2.3 eV too high. Nine of the alloy channels weren't compared, SiGe among them. The channel's gap, which the barrier for electrons subtracts, is unchecked, as are the density, the permittivity and the bonds.", "properties": {}}, "caveats": ["The potential feels no long-range field, and it sets where the ions near the interface end up, and so the interface's dipole. Melting eight pairs again in r²SCAN moved their mean barriers by up to 0.7 eV, and the standard errors leave that out.", "A stack has a gap if r²SCAN gives it over 0.3 eV at its one k-point. The others are averaged in, and the mean is unsound if they are the majority.", "By our own rule, a cell is partly crystallised if its cations' strongest Bragg peak is over half a perfect crystal's. Glassy ones have 0.15 to 0.4 of it, and some lie between.", "The hybrid's gaps of these glasses can miss those of real films by about 2 eV either way. Silica's is 9.9 eV against a measured 8.9 (Afanas'ev and Stesmans, 2000)."], "this_stack": {"electron_barrier_ev": 0.952, "hole_barrier_ev": 3.183, "r2scan_gap_at_one_k_point_ev": 0.492}, "mean_of_all_stacks": {"electron_barrier_ev": 1.096, "hole_barrier_ev": 3.04, "percent_with_a_gap": 100.0}, "partly_crystallised": false, "strongest_bragg_peak_of_the_cations": 0.286, "mean_atom_of_the_channel_faces": {"bonds_to_insulator_anions": 2.0, "bonds_to_insulator_cations": 0.062, "bonds_along_the_face": 0.0, "share_with_under_four_bonds": 0.062}, "largest_force_left_ev_angstrom": 0.125, "quench_ps": 14.7, "structure_from_learned_potential": {"lattice_angstrom": [[11.361, 0.0, 0.0], [0.0, 11.361, 0.0], [0.0, 0.0, 31.377]], "sites_fractional": [["Ge", 0.0101, 0.0277, 0.4452], ["Ge", 0.2243, 0.2369, 0.4522], ["Ge", 0.0071, 0.5061, 0.4442], ["Ge", 0.2168, 0.7064, 0.4566], ["Ge", 0.5183, 0.9965, 0.4429], ["Ge", 0.8047, 0.2983, 0.4635], ["Ge", 0.5092, 0.5086, 0.4588], ["Ge", 0.7368, 0.6974, 0.472], ["Ge", 0.1279, 0.3741, 0.4025], ["Ge", 0.3761, 0.1286, 0.4101], ["Ge", 0.1237, 0.8676, 0.411], ["Ge", 0.3734, 0.6185, 0.4102], ["Ge", 0.6367, 0.3789, 0.4149], ["Ge", 0.8676, 0.1433, 0.4072], ["Ge", 0.6434, 0.8524, 0.4085], ["Ge", 0.8655, 0.6341, 0.4089], ["Ge", 0.9989, 0.2517, 0.3603], ["Ge", 0.2513, 0.9971, 0.3647], ["Ge", 0.9974, 0.7527, 0.3634], ["Ge", 0.2544, 0.501, 0.3615], ["Ge", 0.5073, 0.2543, 0.3659], ["Ge", 0.7473, 0.0022, 0.3637], ["Ge", 0.4972, 0.7495, 0.3635], ["Ge", 0.7485, 0.5012, 0.3638], ["Ge", 0.125, 0.125, 0.3168], ["Ge", 0.375, 0.375, 0.3168], ["Ge", 0.125, 0.625, 0.3168], ["Ge", 0.375, 0.875, 0.3168], ["Ge", 0.625, 0.125, 0.3168], ["Ge", 0.875, 0.375, 0.3168], ["Ge", 0.625, 0.625, 0.3168], ["Ge", 0.875, 0.875, 0.3168], ["Ge", 0.0, 0.0, 0.2716], ["Ge", 0.25, 0.25, 0.2716], ["Ge", 0.0, 0.5, 0.2716], ["Ge", 0.25, 0.75, 0.2716], ["Ge", 0.5, 0.0, 0.2716], ["Ge", 0.75, 0.25, 0.2716], ["Ge", 0.5, 0.5, 0.2716], ["Ge", 0.75, 0.75, 0.2716], ["Ge", 0.125, 0.375, 0.2263], ["Ge", 0.375, 0.125, 0.2263], ["Ge", 0.125, 0.875, 0.2263], ["Ge", 0.375, 0.625, 0.2263], ["Ge", 0.625, 0.375, 0.2263], ["Ge", 0.875, 0.125, 0.2263], ["Ge", 0.625, 0.875, 0.2263], ["Ge", 0.875, 0.625, 0.2263], ["Ge", 0.0, 0.25, 0.181], ["Ge", 0.25, 0.0, 0.181], ["Ge", 0.0, 0.75, 0.181], ["Ge", 0.25, 0.5, 0.181], ["Ge", 0.5, 0.25, 0.181], ["Ge", 0.75, 0.0, 0.181], ["Ge", 0.5, 0.75, 0.181], ["Ge", 0.75, 0.5, 0.181], ["Ge", 0.125, 0.125, 0.1358], ["Ge", 0.375, 0.375, 0.1358], ["Ge", 0.125, 0.625, 0.1358], ["Ge", 0.375, 0.875, 0.1358], ["Ge", 0.625, 0.125, 0.1358], ["Ge", 0.875, 0.375, 0.1358], ["Ge", 0.625, 0.625, 0.1358], ["Ge", 0.875, 0.875, 0.1358], ["Ge", 0.9981, 0.9992, 0.0896], ["Ge", 0.2474, 0.256, 0.0904], ["Ge", 0.9979, 0.5011, 0.0885], ["Ge", 0.2503, 0.752, 0.0918], ["Ge", 0.5005, 0.9954, 0.0909], ["Ge", 0.7468, 0.2548, 0.0894], ["Ge", 0.5024, 0.4945, 0.0917], ["Ge", 0.7486, 0.755, 0.0887], ["Ge", 0.1187, 0.3714, 0.0423], ["Ge", 0.3767, 0.1272, 0.0504], ["Ge", 0.1306, 0.8772, 0.046], ["Ge", 0.373, 0.6177, 0.0517], ["Ge", 0.6209, 0.3779, 0.0425], ["Ge", 0.8706, 0.1266, 0.0462], ["Ge", 0.6175, 0.8718, 0.042], ["Ge", 0.8768, 0.6344, 0.0434], ["Ge", 0.0111, 0.2246, 0.999], ["Ge", 0.2378, 0.0269, 0.0048], ["Ge", 0.029, 0.7375, 1.0], ["Ge", 0.2344, 0.5205, 0.0034], ["Ge", 0.5078, 0.2268, 0.0018], ["Ge", 0.723, 0.0263, 0.0019], ["Ge", 0.5032, 0.7183, 0.0024], ["Ge", 0.7552, 0.503, 0.9999], ["Al", 0.615, 0.5551, 0.9226], ["O", 0.3551, 0.4229, 0.7368], ["O", 0.5946, 0.6332, 0.4751], ["O", 0.2512, 0.2565, 0.7939], ["O", 0.4368, 0.2567, 0.6618], ["O", 0.7846, 0.0082, 0.6564], ["O", 0.7384, 0.8036, 0.891], ["O", 0.6575, 0.0299, 0.8715], ["Ti", 0.4407, 0.7638, 0.6948], ["O", 0.9326, 0.91, 0.8779], ["O", 0.8275, 0.2091, 0.7235], ["Ti", 0.7114, 0.2011, 0.8637], ["O", 0.9234, 0.3997, 0.4742], ["Ti", 0.6374, 0.8764, 0.7689], ["O", 0.9718, 0.4747, 0.9052], ["O", 0.0513, 0.1655, 0.7498], ["O", 0.608, 0.6206, 0.872], ["Al", 0.2817, 0.2885, 0.739], ["Ti", 0.7313, 0.3108, 0.7559], ["Ti", 0.8123, 0.6103, 0.5687], ["Ti", 0.0283, 0.7211, 0.6323], ["O", 0.4171, 0.2524, 0.9575], ["O", 0.6211, 0.1091, 0.6903], ["O", 0.7758, 0.2604, 0.5167], ["Ti", 0.4959, 0.0398, 0.86], ["Ti", 0.3327, 0.0986, 0.7966], ["O", 0.7301, 0.2713, 0.8116], ["O", 0.8948, 0.8103, 0.6516], ["O", 0.5157, 0.8386, 0.5615], ["O", 0.0862, 0.8612, 0.5417], ["O", 0.7434, 0.8494, 0.7217], ["Ti", 0.3084, 0.5949, 0.6181], ["Ti", 0.0094, 0.0012, 0.5438], ["Ti", 0.7316, 0.765, 0.6523], ["O", 0.5837, 0.8348, 0.6537], ["Ti", 0.9847, 0.5519, 0.8556], ["O", 0.4983, 0.6139, 0.7097], ["O", 0.4364, 0.9109, 0.8863], ["O", 0.2254, 0.9954, 0.7858], ["O", 0.9556, 0.6549, 0.5886], ["O", 0.1306, 0.9758, 0.8814], ["O", 0.1083, 0.5994, 0.4735], ["O", 0.3831, 0.1677, 0.7403], ["Ti", 0.1107, 0.2196, 0.5971], ["Ti", 0.6288, 0.9198, 0.5342], ["O", 0.0109, 0.1438, 0.6581], ["Al", 0.396, 0.181, 0.6169], ["Ti", 0.2869, 0.9591, 0.9009], ["Ti", 0.0047, 0.2422, 0.7049], ["O", 0.7546, 0.5084, 0.9423], ["O", 0.2528, 0.3045, 0.4999], ["O", 0.7234, 0.8318, 0.5006], ["O", 0.9572, 0.2811, 0.5882], ["Al", 0.5043, 0.2032, 0.7059], ["O", 0.1492, 0.5712, 0.7478], ["Ti", 0.7637, 0.0499, 0.7162], ["Ti", 0.7219, 0.7115, 0.8458], ["O", 0.5478, 0.0191, 0.4963], ["Ti", 0.4345, 0.3153, 0.9041], ["O", 0.1724, 0.0082, 0.7036], ["O", 0.617, 0.1277, 0.9819], ["O", 0.3735, 0.9176, 0.6682], ["O", 0.5242, 0.4345, 0.9153], ["O", 0.7556, 0.3036, 0.9027], ["O", 0.8516, 0.11, 0.8734], ["O", 0.237, 0.5155, 0.6609], ["Ti", 0.0013, 0.0606, 0.8544], ["Ti", 0.4564, 0.6624, 0.829], ["O", 0.7236, 0.721, 0.597], ["O", 0.9736, 0.2492, 0.9457], ["O", 0.6912, 0.0307, 0.7668], ["O", 0.2482, 0.1244, 0.6267], ["O", 0.2025, 0.332, 0.5833], ["Ti", 0.0847, 0.0015, 0.7526], ["O", 0.0767, 0.2054, 0.856], ["Ti", 0.0587, 0.8211, 0.8982], ["O", 0.8696, 0.3917, 0.9938], ["O", 0.8382, 0.5992, 0.8393], ["O", 0.3785, 0.634, 0.8799], ["Ti", 0.8916, 0.8232, 0.7547], ["O", 0.0592, 0.6913, 0.8648], ["Ti", 0.2221, 0.8009, 0.5567], ["O", 0.5987, 0.6241, 0.9744], ["O", 0.7701, 0.4595, 0.7463], ["O", 0.4958, 0.5345, 0.7972], ["Ti", 0.4591, 0.8808, 0.6136], ["Ti", 0.4945, 0.4831, 0.7424], ["Ti", 0.8087, 0.3046, 0.5727], ["O", 0.7097, 0.2247, 0.6101], ["O", 0.78, 0.4591, 0.5821], ["O", 0.4947, 0.052, 0.6141], ["O", 0.5104, 0.8498, 0.737], ["O", 0.2211, 0.8027, 0.9132], ["O", 0.069, 0.8222, 0.7597], ["Ti", 0.2043, 0.7189, 0.7607], ["Ti", 0.7867, 0.9558, 0.898], ["O", 0.991, 0.795, 0.9501], ["Ti", 0.3459, 0.3679, 0.5431], ["O", 0.4044, 0.7539, 0.9613], ["O", 0.8966, 0.6667, 0.7452], ["O", 0.5804, 0.7712, 0.814], ["O", 0.293, 0.3494, 0.878], ["Ti", 0.3082, 0.6657, 0.9285], ["O", 0.3006, 0.9039, 0.5909], ["O", 0.7877, 0.9764, 0.9547], ["O", 0.6975, 0.0007, 0.5763], ["O", 0.0939, 0.8851, 0.6391], ["O", 0.3572, 0.5102, 0.5756], ["O", 0.5771, 0.3239, 0.7353], ["O", 0.7923, 0.8224, 0.8], ["O", 0.3211, 0.7125, 0.8014], ["O", 0.0188, 0.6099, 0.6739], ["O", 0.1456, 0.6412, 0.9828], ["O", 0.422, 0.2543, 0.5689], ["Ti", 0.173, 0.3214, 0.8412], ["O", 0.9651, 0.4117, 0.7015], ["O", 0.928, 0.9728, 0.7199], ["O", 0.9314, 0.0039, 0.4934], ["O", 0.1605, 0.3202, 0.7056], ["O", 0.3067, 0.515, 0.9537], ["O", 0.1818, 0.6886, 0.5985], ["O", 0.1289, 0.117, 0.4634], ["O", 0.1183, 0.1139, 0.9894], ["Ti", 0.2331, 0.9758, 0.6521], ["O", 0.4801, 0.0254, 0.8035], ["Ti", 0.1245, 0.4893, 0.6995], ["O", 0.5368, 0.2109, 0.873], ["O", 0.8154, 0.6178, 0.5118], ["Ti", 0.8756, 0.3736, 0.9335], ["Ti", 0.9501, 0.9803, 0.649], ["O", 0.755, 0.6175, 0.6748], ["O", 0.2809, 0.7518, 0.5056], ["O", 0.0824, 0.4491, 0.8271], ["O", 0.2875, 0.748, 0.7144], ["O", 0.4526, 0.4348, 0.5023], ["O", 0.112, 0.1166, 0.5528], ["O", 0.9278, 0.0015, 0.5932], ["Ti", 0.6588, 0.0838, 0.625], ["O", 0.984, 0.0078, 0.8025], ["Ti", 0.8632, 0.5506, 0.7091], ["O", 0.3046, 0.0031, 0.9549], ["O", 0.4085, 0.7145, 0.6335], ["O", 0.3323, 0.0933, 0.8599]]}, "structure_after_r2scan": {"lattice_angstrom": [[11.361, 0.0, 0.0], [0.0, 11.361, 0.0], [0.0, 0.0, 31.377]], "sites_fractional": [["Ge", 0.0156, 0.0241, 0.4442], ["Ge", 0.2286, 0.2346, 0.4508], ["Ge", 0.0086, 0.497, 0.443], ["Ge", 0.2162, 0.6991, 0.4546], ["Ge", 0.5239, 0.9937, 0.4407], ["Ge", 0.8056, 0.2897, 0.4579], ["Ge", 0.5149, 0.5048, 0.4573], ["Ge", 0.7448, 0.6912, 0.4684], ["Ge", 0.1312, 0.3694, 0.4016], ["Ge", 0.3791, 0.1278, 0.4094], ["Ge", 0.125, 0.8635, 0.4109], ["Ge", 0.3756, 0.614, 0.4102], ["Ge", 0.6388, 0.3768, 0.4135], ["Ge", 0.8726, 0.1353, 0.4056], ["Ge", 0.6461, 0.8459, 0.407], ["Ge", 0.871, 0.6254, 0.4076], ["Ge", 0.9993, 0.2502, 0.3593], ["Ge", 0.2515, 0.9959, 0.3643], ["Ge", 0.9975, 0.7512, 0.3627], ["Ge", 0.2545, 0.5, 0.3607], ["Ge", 0.5082, 0.2536, 0.3645], ["Ge", 0.7455, 0.9999, 0.3625], ["Ge", 0.4957, 0.7484, 0.3626], ["Ge", 0.7485, 0.4996, 0.3623], ["Ge", 0.125, 0.125, 0.3168], ["Ge", 0.375, 0.375, 0.3168], ["Ge", 0.125, 0.625, 0.3168], ["Ge", 0.375, 0.875, 0.3168], ["Ge", 0.625, 0.125, 0.3168], ["Ge", 0.875, 0.375, 0.3168], ["Ge", 0.625, 0.625, 0.3168], ["Ge", 0.875, 0.875, 0.3168], ["Ge", 0.0, 0.0, 0.2716], ["Ge", 0.25, 0.25, 0.2716], ["Ge", 0.0, 0.5, 0.2716], ["Ge", 0.25, 0.75, 0.2716], ["Ge", 0.5, 0.0, 0.2716], ["Ge", 0.75, 0.25, 0.2716], ["Ge", 0.5, 0.5, 0.2716], ["Ge", 0.75, 0.75, 0.2716], ["Ge", 0.125, 0.375, 0.2263], ["Ge", 0.375, 0.125, 0.2263], ["Ge", 0.125, 0.875, 0.2263], ["Ge", 0.375, 0.625, 0.2263], ["Ge", 0.625, 0.375, 0.2263], ["Ge", 0.875, 0.125, 0.2263], ["Ge", 0.625, 0.875, 0.2263], ["Ge", 0.875, 0.625, 0.2263], ["Ge", 0.0, 0.25, 0.181], ["Ge", 0.25, 0.0, 0.181], ["Ge", 0.0, 0.75, 0.181], ["Ge", 0.25, 0.5, 0.181], ["Ge", 0.5, 0.25, 0.181], ["Ge", 0.75, 0.0, 0.181], ["Ge", 0.5, 0.75, 0.181], ["Ge", 0.75, 0.5, 0.181], ["Ge", 0.125, 0.125, 0.1358], ["Ge", 0.375, 0.375, 0.1358], ["Ge", 0.125, 0.625, 0.1358], ["Ge", 0.375, 0.875, 0.1358], ["Ge", 0.625, 0.125, 0.1358], ["Ge", 0.875, 0.375, 0.1358], ["Ge", 0.625, 0.625, 0.1358], ["Ge", 0.875, 0.875, 0.1358], ["Ge", 0.9992, 0.9987, 0.0897], ["Ge", 0.2485, 0.2549, 0.0904], ["Ge", 0.9985, 0.5003, 0.0883], ["Ge", 0.2507, 0.7518, 0.092], ["Ge", 0.502, 0.9941, 0.0906], ["Ge", 0.7474, 0.2538, 0.0896], ["Ge", 0.5024, 0.4945, 0.092], ["Ge", 0.7502, 0.7536, 0.0885], ["Ge", 0.1213, 0.372, 0.0417], ["Ge", 0.3775, 0.1258, 0.0495], ["Ge", 0.1315, 0.8762, 0.045], ["Ge", 0.3756, 0.6201, 0.0516], ["Ge", 0.6202, 0.3769, 0.0423], ["Ge", 0.8732, 0.1275, 0.0458], ["Ge", 0.6209, 0.8711, 0.0409], ["Ge", 0.8773, 0.6321, 0.0422], ["Ge", 0.013, 0.2261, 0.9991], ["Ge", 0.2373, 0.0269, 0.0041], ["Ge", 0.0319, 0.7347, 0.9994], ["Ge", 0.2389, 0.5213, 0.0039], ["Ge", 0.5116, 0.2236, 0.0014], ["Ge", 0.7279, 0.0262, 0.0016], ["Ge", 0.5058, 0.7178, 0.002], ["Ge", 0.7569, 0.4968, 0.0001], ["Al", 0.6137, 0.5492, 0.9221], ["O", 0.3731, 0.4218, 0.735], ["O", 0.6046, 0.6241, 0.4754], ["O", 0.2651, 0.2549, 0.7933], ["O", 0.4494, 0.2486, 0.6586], ["O", 0.8018, 0.0127, 0.6557], ["O", 0.7396, 0.8004, 0.8939], ["O", 0.6651, 0.0235, 0.8694], ["Ti", 0.4581, 0.7597, 0.6944], ["O", 0.9365, 0.9, 0.8754], ["O", 0.8427, 0.21, 0.7229], ["Ti", 0.7185, 0.1955, 0.8609], ["O", 0.9224, 0.3897, 0.472], ["Ti", 0.6391, 0.8937, 0.7741], ["O", 0.9709, 0.4735, 0.9053], ["O", 0.0636, 0.1569, 0.749], ["O", 0.6128, 0.6165, 0.8714], ["Al", 0.2984, 0.2891, 0.7393], ["Ti", 0.7477, 0.3123, 0.7548], ["Ti", 0.8289, 0.5902, 0.5633], ["Ti", 0.038, 0.7139, 0.6304], ["O", 0.4252, 0.2457, 0.9553], ["O", 0.6322, 0.105, 0.6878], ["O", 0.774, 0.2414, 0.5102], ["Ti", 0.5028, 0.0319, 0.8603], ["Ti", 0.3466, 0.0972, 0.7955], ["O", 0.7416, 0.2741, 0.8106], ["O", 0.8998, 0.8095, 0.6433], ["O", 0.5265, 0.8313, 0.5573], ["O", 0.0866, 0.85, 0.5436], ["O", 0.7577, 0.8766, 0.7276], ["Ti", 0.32, 0.5886, 0.6176], ["Ti", 0.0229, 0.9986, 0.5432], ["Ti", 0.7447, 0.7486, 0.6436], ["O", 0.6052, 0.83, 0.6495], ["Ti", 0.9886, 0.5459, 0.8554], ["O", 0.5187, 0.6102, 0.7072], ["O", 0.4399, 0.9089, 0.8881], ["O", 0.235, 0.999, 0.7852], ["O", 0.9661, 0.6325, 0.5893], ["O", 0.1343, 0.9651, 0.8757], ["O", 0.1089, 0.593, 0.472], ["O", 0.4011, 0.169, 0.74], ["Ti", 0.1178, 0.205, 0.5954], ["Ti", 0.6404, 0.9153, 0.5308], ["O", 0.0293, 0.1517, 0.6571], ["Al", 0.4095, 0.1713, 0.6141], ["Ti", 0.2878, 0.957, 0.8997], ["Ti", 0.0179, 0.2429, 0.7052], ["O", 0.7514, 0.4989, 0.9422], ["O", 0.2506, 0.3063, 0.4987], ["O", 0.7324, 0.8249, 0.4983], ["O", 0.9646, 0.255, 0.5779], ["Al", 0.5189, 0.2037, 0.7036], ["O", 0.1616, 0.5671, 0.7489], ["Ti", 0.7685, 0.0492, 0.7161], ["Ti", 0.7257, 0.713, 0.8469], ["O", 0.5615, 0.0178, 0.4938], ["Ti", 0.4384, 0.3061, 0.902], ["O", 0.191, 0.0013, 0.7004], ["O", 0.6213, 0.1264, 0.9813], ["O", 0.3912, 0.9093, 0.6657], ["O", 0.5239, 0.4291, 0.9111], ["O", 0.7607, 0.2929, 0.9013], ["O", 0.8598, 0.101, 0.8676], ["O", 0.2498, 0.512, 0.6608], ["Ti", 0.0033, 0.043, 0.8474], ["Ti", 0.4654, 0.6601, 0.8296], ["O", 0.7289, 0.6918, 0.5913], ["O", 0.9782, 0.2484, 0.9448], ["O", 0.6926, 0.051, 0.7672], ["O", 0.2637, 0.1104, 0.624], ["O", 0.2062, 0.3213, 0.5842], ["Ti", 0.1034, 0.9955, 0.7475], ["O", 0.0816, 0.1857, 0.848], ["Ti", 0.064, 0.8131, 0.8973], ["O", 0.869, 0.3838, 0.9931], ["O", 0.8456, 0.6038, 0.8392], ["O", 0.3841, 0.6339, 0.8805], ["Ti", 0.9015, 0.8414, 0.7598], ["O", 0.0708, 0.6808, 0.8652], ["Ti", 0.2264, 0.7925, 0.5553], ["O", 0.5948, 0.6191, 0.9731], ["O", 0.7887, 0.4616, 0.7471], ["O", 0.5094, 0.5356, 0.7956], ["Ti", 0.4747, 0.8683, 0.6102], ["Ti", 0.5125, 0.4824, 0.7413], ["Ti", 0.8155, 0.2835, 0.5648], ["O", 0.7161, 0.2113, 0.6043], ["O", 0.7929, 0.4389, 0.5734], ["O", 0.5082, 0.042, 0.6107], ["O", 0.5311, 0.8447, 0.7361], ["O", 0.2248, 0.8027, 0.9135], ["O", 0.0918, 0.8202, 0.757], ["Ti", 0.219, 0.7156, 0.7597], ["Ti", 0.7935, 0.9517, 0.8975], ["O", 0.9943, 0.7908, 0.9488], ["Ti", 0.3516, 0.3616, 0.5407], ["O", 0.4046, 0.7557, 0.9615], ["O", 0.9042, 0.6835, 0.7468], ["O", 0.581, 0.7749, 0.8168], ["O", 0.2917, 0.3368, 0.8781], ["Ti", 0.3116, 0.6641, 0.9291], ["O", 0.3132, 0.8917, 0.5891], ["O", 0.7956, 0.983, 0.9532], ["O", 0.7157, 0.982, 0.5753], ["O", 0.1048, 0.8762, 0.639], ["O", 0.3602, 0.5038, 0.5741], ["O", 0.5951, 0.3243, 0.7322], ["O", 0.7862, 0.8302, 0.803], ["O", 0.3315, 0.7129, 0.8016], ["O", 0.0321, 0.6156, 0.6759], ["O", 0.149, 0.6397, 0.9816], ["O", 0.4268, 0.2456, 0.5657], ["Ti", 0.1755, 0.31, 0.8398], ["O", 0.9804, 0.4151, 0.7021], ["O", 0.9495, 0.9671, 0.715], ["O", 0.9416, 0.0029, 0.4936], ["O", 0.1737, 0.3199, 0.7078], ["O", 0.3124, 0.5145, 0.9542], ["O", 0.192, 0.6818, 0.5984], ["O", 0.1348, 0.1136, 0.4611], ["O", 0.1159, 0.1113, 0.9897], ["Ti", 0.2504, 0.9634, 0.6481], ["O", 0.4905, 0.0099, 0.8031], ["Ti", 0.1378, 0.4874, 0.7002], ["O", 0.5431, 0.2034, 0.8703], ["O", 0.834, 0.6157, 0.5076], ["Ti", 0.8761, 0.3683, 0.9331], ["Ti", 0.963, 0.9767, 0.6496], ["O", 0.7736, 0.615, 0.6749], ["O", 0.281, 0.7448, 0.504], ["O", 0.0818, 0.4364, 0.8273], ["O", 0.307, 0.7399, 0.7135], ["O", 0.4583, 0.4272, 0.5006], ["O", 0.1385, 0.1012, 0.5506], ["O", 0.9494, 0.011, 0.5938], ["Ti", 0.6729, 0.0714, 0.622], ["O", 0.9772, 0.9767, 0.7956], ["Ti", 0.8813, 0.5606, 0.7118], ["O", 0.2996, 0.0084, 0.9526], ["O", 0.4253, 0.7069, 0.6317], ["O", 0.3414, 0.0899, 0.8577]]}, "definitions": "The barrier for holes is the channel's valence edge less the insulator's, and that for electrons is the insulator's conduction edge less the channel's. By our own rule, the glass's valence edge passes over one filled level for every 20 anions, which in oxides usually puts it 0.2 to 0.7 eV under the highest, and with nitrogen can put it further. Its conduction edge passes over up to as many empty levels that are spread over fewer than ten atoms.", "run_times": ["r²SCAN and HSE06 on the channel's crystal in our DFT code (8 atoms): 44 s on 16 vCPUs (Intel Xeon).", "melt, quench and vibrations of the glass with PET-MAD, 6 runs (106 atoms): 2,330 to 3,290 s each on 4 vCPUs (AMD EPYC).", "r²SCAN relaxation of the glass in our DFT code, 6 runs (106 atoms): 191 to 702 s each on 16 vCPUs (AMD EPYC, Intel Xeon).", "levels of the glass in our DFT code, once with HSE06 and twice with dielectric-dependent PBE0, 6 runs (106 atoms): 245 to 395 s each on 16 vCPUs (AMD EPYC).", "melt and quench of the insulator on the channel with PET-MAD, 10 runs (231 atoms): 935 to 1,271 s each on 16 vCPUs (AMD EPYC).", "r²SCAN relaxation of the stack in our DFT code, 10 runs (231 atoms): 268 to 1,085 s each on 16 vCPUs (AMD EPYC, Intel Xeon)."]}